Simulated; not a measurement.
{"formula": "Fe2As", "space_group": "P4/nmm", "property": "sound speeds, the Debye temperature, and rough estimates of the thermal conductivity", "method": {"name": "Christoffel's equation for sound, starting from the crystal as relaxed in revPBE+D3", "program": "dft", "run_in": "revPBE+D3", "by_quantity": ["Debye temperature, longitudinal speed of sound, transverse speed of sound: revPBE+D3, from the elastic constants"], "in_general": "The elastic constants, from strained cells in the ground state's own method, give the speeds and the Debye temperature. Cahill's model gives the conductivity of a glass, and Slack's formula a rough one for the crystal, with no scattering calculated and the anharmonicity guessed from Poisson's ratio. In our test on 51 measured crystals, with r²SCAN's elastic constants, Slack's was typically off by a factor of 2.6, either way. The ground state's own program gives the stresses. Our own scripts fit the elastic constants to them, and apply the published formulas."}, "values": {"longitudinal_sound_speed_of_a_polycrystal_in_km/s": 5.07, "shear_sound_speed_of_a_polycrystal_in_km/s": 2.09, "Debye_mean_of_the_sound_speeds_in_km/s": 2.33, "highest_sound_speed_in_any_direction_in_km/s": 5.86, "lowest_sound_speed_in_any_direction_in_km/s": 1.55, "acoustic_impedance_of_a_polycrystal_in_MRayl": 43.1, "Debye_temperature_from_the_elastic_constants_in_K": 302, "least_lattice_thermal_conductivity_at_300_K_by_Cahill's_model_in_W/(m_K)": 0.87, "lattice_thermal_conductivity_at_300_K_by_Slack's_formula_in_W/(m_K)": null}, "structure": {"origin_choice": 2, "cell": {"a": 3.53, "c": 5.846}, "sites": [["Fe", "2a", 0.75, 0.25, 0], ["Fe", "2c", 0.25, 0.25, 0.333], ["As", "2c", 0.25, 0.25, 0.7293]], "relaxed_in": "revPBE+D3", "starting_structure": "a measured one from the Crystallography Open Database"}, "notes_on_the_results": {"notes": ["Sound, from the elastic constants by the DFT code's revPBE+D3: in a polycrystal 5.07 km/s lengthwise and 2.09 in shear, from a bulk modulus of 169 GPa, a shear modulus of 37.3 GPa and a density of 8.51 g/cm³. Its acoustic impedance is 43.1 MRayl.", "The three waves' speeds in km/s are 5.00, 2.87 and 1.55 along a; 5.86, 1.55 and 1.55 along c. Over all directions they range from 1.55 to 5.86.", "Debye temperature: 302 K, from a mean speed of 2.33 km/s, which is over the single crystal's directions and weights the slowest waves most.", "Cahill's model gives 0.87 W/(m K) at 300 K for the conductivity that its lattice would have as a glass, which is roughly the least that it could have.", "In revPBE+D3 it is a metal, whose electrons carry and scatter heat, so Slack's estimate is left out."]}, "run_times": {"this_calculation": ["revPBE+D3 relaxation in a fixed cell for the elastic constants, 5 runs (12 atoms, 2,166 k-points, spin-polarised): from 1.9 min (3 steps) to 8.8 min (6 steps) on 16 vCPUs, summing to 21 min."]}}